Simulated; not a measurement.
{"material": "amorphous SiO₂/largely crystalline HfO₂ with an oxide layer of 50% Rb and 50% Tb", "family": "dipole layers between amorphous silica and largely crystalline hafnia", "design": {"dopant": "Rb", "codopant": "Tb", "share": 50}, "added_cations_1e14_per_cm2": {"Rb": 3.63, "Tb": 3.63}, "method": "Learned potentials made this structure. NEP89 quenched the two films, and PET-MAD relaxed them, and then, with every mass set to 25 u, melted the middle of the stack at 5000 K, held it at 3200 K for 4.5 ps, cooled it to 1400 K in 9 ps and then to 100 K, and relaxed it. r²SCAN in our DFT code at 500 eV (PAW, Γ point, dipole correction) then relaxed it for up to 12 steps, towards 0.12 eV/Å. Atoms tagged 0 stayed where the potentials put them, and those tagged 2 moved as one body. The undoped stacks' and crystalline oxides' values were calculated beforehand in our DFT code, with the same PAW files. A threshold shift is the vacuum step of a blank, which is the same stack with a layer of HfO₂, less this stack's. The learned potential is poor for open 4f shells, so it melted Y in place of Tb, and only the DFT relaxation tells the two apart. There Tb is trivalent, with its 4f electrons held in the core, so their levels are left out of the gap.", "check_against_measurements": "This method missed its check: for six elements, differences between mean shifts were 0.32 V off, where 0.25 was allowed and predicting no change gives 0.44. That supports a large change's direction, and not its size. The other quantities are unchecked. No measured shift was compared for Rb. No measured shift was compared for Tb.", "limits": "There is no silicon channel, gate metal or fixed charge, and the layer was put at the interface by hand. The potentials have no explicit long-range electrostatics. PET-MAD's energies favour large dipoles more than r²SCAN's do, so it probably exaggerates differences between layers. The slab's free faces can set its gap. The melt's height is fixed by an assumed volume for each oxide, which the added thickness mostly repeats.", "note": "This is one small glass. Its step scatters from glass to glass by 0.6 to 1.2 V, depending on the layer, so only the mean of many is a prediction. A state's shares are as our DFT code divides it among the atoms, and another division would give other shares.", "caution": "Some of these results are doubtful; see the notes after them.", "zero_of_the_shifts": "The blank only adds HfO₂ to HfO₂, which should shift nothing, yet its vacuum step lies 0.26 ± 0.05 V from that of the stack with no layer, for an unknown cause. So the zero of these shifts is unsure by about that much, and those from the blank were mostly more negative than the measured ones.", "threshold_shift_of_all_cells_V": {"mean": -1.155, "standard_error": 0.095, "cells": 125, "mean_from_the_stack_with_no_layer": -0.887}, "r2SCAN": {"vacuum_step_hafnia_less_silica_eV": -1.064, "slab_gap_eV": 3.231, "highest_filled_state_shares": {"O": 0.92, "Si": 0.0, "Hf": 0.0, "Rb": 0.02, "Tb": 0.05}, "lowest_empty_state_shares": {"O": 0.48, "Si": 0.01, "Hf": 0.16, "Rb": 0.13, "Tb": 0.22}, "threshold_shift_V": -0.638, "largest_force_left_eV_per_angstrom": 0.119, "dopants": {"Rb": {"effective_coordination_number": 4.91, "oxygen_bond_angstrom": 2.873, "share_of_its_oxygens_on_Si": 0.53, "share_of_its_oxygens_on_Hf": 0.47}, "Tb": {"effective_coordination_number": 4.84, "oxygen_bond_angstrom": 2.212, "share_of_its_oxygens_on_Si": 0.25, "share_of_its_oxygens_on_Hf": 0.7}}, "Si_O_Si_bridges": 45, "oxygens_on_one_Si": 6, "O_O_bonds": 0}, "structure_from_the_learned_potentials": {"cell_angstrom": [10.5, 10.5, 29.0], "elements": "O O O O O Si Si Si Si O Si Si O O O O O O O O Si Si O O Si Si O O O O Si O O Si Si O O Si O O Si Si Si Si O Si O O O O O O Si Si O O O Si O O O O O Si O O O O O Si O O Hf O Hf Hf Hf Hf O O O O O O O O O O O Hf O O O O O O O O O O O O O O Hf Hf Hf O O O O O Hf Hf Hf O O O O O Hf Hf Hf Hf Hf Hf O Hf O Hf Hf O O O O O Hf Hf O O Hf O O O O Rb O O Rb Rb Rb O Tb O Tb Tb Tb O O O", "tags": "0110100111100100111001010110001111000011111110111000011100000000001110012211112111212112212221211212122112122121212112121221222211221111212221121111111111111111", "positions_angstrom": [[1.5, 6.109, 8.396], [10.359, 1.554, 11.441], [0.887, 8.525, 14.2], [9.453, 1.032, 5.069], [9.989, 7.219, 12.337], [4.208, 8.184, 6.074], [9.647, 2.476, 5.864], [9.146, 7.961, 11.153], [1.016, 7.411, 13.011], [3.665, 9.46, 10.409], [7.918, 3.915, 9.285], [3.072, 6.487, 8.263], [7.533, 4.379, 7.765], [9.616, 3.836, 12.422], [8.498, 3.562, 5.45], [2.8, 2.696, 7.388], [2.384, 1.644, 9.716], [1.268, 3.667, 10.893], [5.463, 5.702, 11.444], [9.347, 2.106, 7.427], [7.524, 4.675, 6.179], [10.258, 3.187, 11.133], [7.769, 8.031, 7.508], [3.808, 3.761, 10.824], [6.704, 9.218, 7.538], [0.426, 7.324, 8.67], [7.564, 7.6, 11.187], [3.265, 4.152, 5.304], [8.193, 6.123, 5.794], [9.105, 8.671, 5.268], [2.57, 2.673, 11.005], [5.967, 3.062, 12.078], [9.091, 0.418, 9.53], [6.527, 1.943, 11.068], [9.963, 10.041, 5.58], [0.976, 9.902, 5.061], [5.645, 8.907, 6.353], [2.952, 1.328, 8.253], [5.536, 0.67, 10.853], [2.74, 1.928, 12.37], [7.042, 6.047, 11.401], [2.652, 8.197, 10.35], [9.167, 0.556, 11.113], [4.812, 4.265, 11.997], [9.74, 7.358, 9.779], [2.338, 2.895, 5.831], [7.814, 1.19, 11.756], [3.466, 6.904, 9.792], [7.662, 5.219, 10.187], [3.351, 7.867, 7.427], [0.69, 3.065, 5.699], [9.98, 10.101, 7.203], [4.397, 5.188, 5.942], [4.902, 10.243, 9.682], [5.915, 9.192, 8.981], [4.366, 4.644, 13.491], [5.934, 4.643, 5.739], [2.359, 10.478, 5.676], [3.961, 5.355, 7.51], [3.424, 9.337, 5.254], [2.252, 0.192, 7.308], [2.692, 1.472, 5.081], [4.458, 0.77, 8.516], [8.807, 7.499, 6.401], [10.143, 7.243, 7.264], [4.354, 6.725, 5.327], [1.412, 8.489, 9.31], [9.409, 3.454, 9.744], [6.935, 2.664, 9.67], [9.003, 0.622, 7.984], [7.481, 0.161, 7.554], [1.198, 5.978, 13.669], [3.989, 4.964, 23.51], [5.139, 3.213, 23.935], [8.146, 8.373, 19.736], [5.45, 10.174, 18.668], [0.331, 6.666, 18.615], [10.188, 8.295, 15.847], [10.389, 3.223, 23.939], [9.541, 4.929, 18.406], [4.137, 3.224, 20.02], [4.19, 8.516, 18.12], [2.697, 3.22, 23.886], [5.044, 8.126, 13.963], [5.46, 4.964, 22.121], [1.722, 1.448, 18.122], [1.607, 6.744, 20.281], [5.459, 8.466, 22.119], [10.386, 10.222, 23.934], [8.141, 6.071, 16.733], [7.944, 10.22, 23.884], [7.986, 8.47, 21.927], [5.46, 1.467, 22.116], [2.037, 7.947, 11.843], [2.694, 10.217, 23.882], [6.698, 8.522, 18.332], [8.586, 7.403, 15.115], [2.738, 1.472, 21.927], [10.212, 10.109, 16.632], [2.737, 8.471, 21.922], [6.869, 1.215, 18.239], [5.136, 10.216, 23.931], [5.134, 6.714, 23.934], [4.35, 1.346, 18.191], [5.476, 6.782, 18.439], [1.325, 10.222, 22.408], [2.992, 1.49, 19.769], [7.988, 4.968, 21.929], [10.385, 6.719, 23.935], [1.578, 10.306, 20.239], [7.942, 6.723, 23.885], [6.988, 5.144, 18.272], [6.578, 3.216, 22.409], [8.085, 1.276, 19.788], [1.328, 3.223, 22.411], [1.747, 5.155, 18.261], [4.096, 6.795, 19.992], [7.989, 1.472, 21.928], [6.793, 10.157, 20.303], [7.946, 3.22, 23.886], [3.066, 5.009, 19.786], [3.987, 8.465, 23.507], [9.237, 8.469, 23.512], [8.167, 5.129, 19.888], [6.574, 6.716, 22.41], [9.24, 4.969, 23.513], [2.693, 6.721, 23.878], [3.992, 1.466, 23.51], [4.387, 5.05, 18.144], [0.355, 10.478, 18.463], [6.576, 10.218, 22.409], [0.209, 8.471, 22.122], [6.787, 6.692, 20.225], [7.218, 3.209, 20.163], [1.305, 8.535, 18.363], [9.391, 6.774, 20.184], [9.241, 1.472, 23.514], [2.859, 8.496, 19.774], [0.21, 1.475, 22.123], [2.738, 4.966, 21.925], [1.323, 6.72, 22.406], [0.398, 6.611, 16.514], [4.083, 10.188, 20.125], [0.208, 4.97, 22.12], [9.674, 1.792, 18.762], [3.004, 6.852, 15.914], [7.502, 5.751, 12.916], [8.628, 4.603, 15.621], [7.132, 9.773, 13.968], [3.275, 10.081, 13.35], [2.06, 3.466, 14.316], [9.297, 10.006, 19.704], [5.615, 3.188, 18.448], [9.09, 7.688, 17.87], [0.575, 3.322, 18.28], [9.462, 5.387, 13.802], [5.744, 6.308, 14.209], [6.172, 6.519, 16.398], [1.566, 3.232, 20.217], [9.318, 9.52, 11.604]]}, "structure_after_r2SCAN": {"cell_angstrom": [10.5, 10.5, 29.0], "elements": "O O O O O Si Si Si Si O Si Si O O O O O O O O Si Si O O Si Si O O O O Si O O Si Si O O Si O O Si Si Si Si O Si O O O O O O Si Si O O O Si O O O O O Si O O O O O Si O O Hf O Hf Hf Hf Hf O O O O O O O O O O O Hf O O O O O O O O O O O O O O Hf Hf Hf O O O O O Hf Hf Hf O O O O O Hf Hf Hf Hf Hf Hf O Hf O Hf Hf O O O O O Hf Hf O O Hf O O O O Rb O O Rb Rb Rb O Tb O Tb Tb Tb O O O", "tags": "0110100111100100111001010110001111000011111110111000011100000000001110012211112111212112212221211212122112122121212112121221222211221111212221121111111111111111", "positions_angstrom": [[1.5, 6.109, 8.396], [10.374, 1.52, 11.424], [0.905, 8.42, 14.283], [9.453, 1.032, 5.069], [9.991, 7.191, 12.381], [4.208, 8.184, 6.074], [9.647, 2.476, 5.864], [9.166, 7.91, 11.173], [1.031, 7.36, 13.043], [3.66, 9.443, 10.407], [7.914, 3.899, 9.286], [3.072, 6.487, 8.263], [7.533, 4.379, 7.765], [9.594, 3.772, 12.424], [8.498, 3.562, 5.45], [2.8, 2.696, 7.388], [2.383, 1.635, 9.716], [1.272, 3.64, 10.911], [5.474, 5.649, 11.508], [9.347, 2.106, 7.427], [7.524, 4.675, 6.179], [10.259, 3.156, 11.132], [7.769, 8.031, 7.508], [3.811, 3.712, 10.882], [6.704, 9.218, 7.538], [0.422, 7.311, 8.676], [7.576, 7.569, 11.213], [3.265, 4.152, 5.304], [8.193, 6.123, 5.794], [9.105, 8.671, 5.268], [2.564, 2.633, 11.029], [6.001, 3.015, 12.085], [9.094, 0.39, 9.523], [6.547, 1.903, 11.062], [9.963, 10.041, 5.58], [0.976, 9.902, 5.061], [5.645, 8.907, 6.353], [2.952, 1.328, 8.253], [5.538, 0.644, 10.852], [2.712, 1.857, 12.383], [7.047, 6.013, 11.436], [2.641, 8.181, 10.367], [9.187, 0.516, 11.102], [4.831, 4.202, 12.043], [9.749, 7.294, 9.8], [2.338, 2.895, 5.831], [7.828, 1.137, 11.742], [3.459, 6.892, 9.798], [7.643, 5.19, 10.205], [3.351, 7.867, 7.427], [0.69, 3.065, 5.699], [9.98, 10.101, 7.203], [4.397, 5.188, 5.942], [4.893, 10.23, 9.677], [5.91, 9.18, 8.978], [4.417, 4.531, 13.558], [5.934, 4.643, 5.739], [2.359, 10.478, 5.676], [3.961, 5.355, 7.51], [3.424, 9.337, 5.254], [2.252, 0.192, 7.308], [2.692, 1.472, 5.081], [4.458, 0.77, 8.516], [8.807, 7.499, 6.401], [10.143, 7.243, 7.264], [4.354, 6.725, 5.327], [1.397, 8.478, 9.33], [9.411, 3.442, 9.744], [6.947, 2.63, 9.662], [9.003, 0.622, 7.984], [7.481, 0.161, 7.554], [1.236, 5.905, 13.642], [4.131, 4.711, 23.668], [5.281, 2.96, 24.093], [8.271, 8.116, 19.89], [5.581, 9.92, 18.832], [0.46, 6.417, 18.737], [10.26, 8.112, 15.982], [10.531, 2.97, 24.097], [9.672, 4.67, 18.541], [4.273, 2.973, 20.184], [4.301, 8.267, 18.285], [2.839, 2.968, 24.044], [5.062, 7.956, 14.091], [5.602, 4.712, 22.279], [1.873, 1.173, 18.281], [1.728, 6.481, 20.431], [5.601, 8.213, 22.277], [10.528, 9.969, 24.092], [8.205, 5.886, 16.852], [8.086, 9.967, 24.043], [8.128, 8.217, 22.085], [5.602, 1.215, 22.274], [2.032, 7.935, 11.868], [2.836, 9.965, 24.04], [6.817, 8.259, 18.49], [8.643, 7.247, 15.248], [2.88, 1.22, 22.085], [10.333, 9.892, 16.819], [2.879, 8.219, 22.08], [7.022, 0.948, 18.398], [5.278, 9.964, 24.09], [5.276, 6.462, 24.092], [4.489, 1.092, 18.348], [5.58, 6.533, 18.606], [1.467, 9.97, 22.567], [3.134, 1.238, 19.927], [8.13, 4.716, 22.088], [10.527, 6.466, 24.093], [1.713, 10.059, 20.409], [8.084, 6.47, 24.043], [7.119, 4.935, 18.411], [6.72, 2.964, 22.568], [8.222, 1.017, 19.949], [1.47, 2.97, 22.569], [1.88, 4.931, 18.39], [4.222, 6.547, 20.161], [8.131, 1.219, 22.086], [6.922, 9.902, 20.46], [8.088, 2.967, 24.044], [3.182, 4.761, 19.937], [4.129, 8.213, 23.666], [9.379, 8.217, 23.671], [8.301, 4.886, 20.03], [6.716, 6.464, 22.568], [9.382, 4.716, 23.672], [2.835, 6.469, 24.036], [4.134, 1.213, 23.668], [4.509, 4.8, 18.313], [0.49, 10.232, 18.647], [6.718, 9.965, 22.567], [0.351, 8.219, 22.281], [6.919, 6.435, 20.388], [7.351, 2.964, 20.308], [1.426, 8.289, 18.542], [9.524, 6.526, 20.315], [9.383, 1.219, 23.672], [2.985, 8.242, 19.938], [0.352, 1.222, 22.281], [2.88, 4.714, 22.083], [1.465, 6.468, 22.564], [0.514, 6.434, 16.613], [4.218, 9.936, 20.286], [0.35, 4.718, 22.279], [9.832, 1.553, 18.981], [3.112, 6.879, 15.966], [7.556, 5.728, 12.94], [8.657, 4.468, 15.668], [7.207, 9.529, 13.824], [3.363, 10.017, 13.38], [2.082, 3.399, 14.35], [9.416, 9.746, 19.856], [5.756, 2.94, 18.611], [9.2, 7.445, 18.003], [0.728, 3.067, 18.383], [9.505, 5.298, 13.857], [5.83, 6.136, 14.333], [6.23, 6.298, 16.534], [1.704, 2.998, 20.347], [9.35, 9.479, 11.583]]}, "notes_on_the_results": {"known_limit": "Where our DFT code holds a lanthanide's 4f shell in the core, it uses pslibrary's PAW files with an added f projector. That projector was set by agreement with VASP, so a repeat in VASP isn't wholly independent. "}, "run_times": ["melt and quench of 2 cells with the learned potential PET-MAD, 64 runs (160 atoms): 2,003 to 4,885 s each on 4 vCPUs (AMD EPYC, Intel Xeon).", "r²SCAN relaxation in our DFT code, 125 runs (160 atoms): 117 to 984 s each on 16 vCPUs (AMD EPYC, Intel Xeon).", "HSE06 single point in our DFT code, 4 runs (160 atoms): 508 to 634 s each on 16 vCPUs (AMD EPYC)."]}